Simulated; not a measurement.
{"formula": "Ba2PdAl", "space_group": "R3m", "property": "orbital make-up of the electronic states", "method": {"name": "r²SCAN+rVV10, with Löwdin's projections of the states", "program": "our DFT code", "known_error": "In our tests on 61 crystals, our DFT code and VASP agreed within 0.05 eV on a centre and 1 point on a share nine times in ten, but another choice of orbitals often changes a share by 10 to 60% of itself, and typically moves a centre by 0.1 eV, or by 0.3 for an early metal's d and 0.7 for a metal's p."}, "notes": ["Our DFT code projects the states on free atoms' orbitals, made orthogonal by Löwdin's method, and our own script averages over energy, so counts and shares are approximate.", "A shell's centre is the mean energy of the middle 80% of its filled states, over all its element's atoms, and its marks are the means around their 10% and 90% points. Its count includes its share of the bonds, so a formally empty shell has one too.", "Energies are from the Fermi level, and states are counted down to −12 eV, or −17 for Ba 5p and Al 3p. A shell may have gaps between its marks, so its centre is a mean and needn't be a level. Weight in a distant band can pull a mark far out, and the centre too.", "Densities of states are of both spins, and are converged to about 5%, except beside narrow peaks and in dips. Those at the Fermi level are averaged over about 0.1 eV, so beside a steep edge they take in its tail.", "The rest of the states lies in shells that aren't named, such as most elements' outer s, or in no orbital, as between the atoms. Most metals' empty p shells aren't projected on, so their neighbours' counts and shares take in part of that weight.", "The empty d shell of Ba is projected on for the shares, and not for the counts.", "The d shell of Ba is wide enough to take in part of the neighbours' states, so its weight at the Fermi level can be too high.", "These states are calculated without spin–orbit coupling, which would split Ba 5p.", "The remaining notes are on the crystal's structure and ground state.", "r²SCAN+rVV10 can give a metal moments that are too large, or that the real one lacks, and can choose the wrong order."], "caution": "The crystal's structure or ground state is in some doubt; see the notes after the results.", "structure": {"cell": {"a": 4.472, "c": 26.468}, "sites": [["Ba", "3a", 0, 0, 0], ["Ba", "3a", 0, 0, 0.1713], ["Pd", "3a", 0, 0, 0.4189], ["Al", "3a", 0, 0, 0.7524]], "relaxed_in": "r²SCAN+rVV10", "starting_structure": "a calculated one from the Alexandria database"}, "values": {"filled_shells": {"Ba 5p": {"electrons_per_atom": 6.0, "centre_eV": -14.25, "lower_mark_eV": -14.4, "upper_mark_eV": -14.1}, "Pd 4d": {"electrons_per_atom": 9.5, "centre_eV": -3.23, "lower_mark_eV": -4.0, "upper_mark_eV": -2.5}, "Al 3p": {"electrons_per_atom": 2.6, "centre_eV": -1.87, "lower_mark_eV": -5.8, "upper_mark_eV": -0.2}}, "states_at_the_fermi_level_per_eV_per_atom": 0.75, "mean_states_per_eV_per_atom_in_ranges_from_the_fermi_level": {"−1.5 to 0 eV": 0.58, "−0.3 to 0 eV": 0.73, "0 to 0.3 eV": 0.86, "0 to 1.5 eV": 1.22}, "shares_at_the_fermi_level_percent": {"Ba 5d": 49, "Al 3p": 27, "Pd 4d": 6, "the rest": 18}, "states_at_the_fermi_level_per_eV_per_atom_of_its_element": {"Ba 5d": 0.74, "Pd 4d": 0.17, "Al 3p": 0.81}}, "ground_state": {"method": "r²SCAN+rVV10", "program": "our DFT code", "energy_above_hull_meV_per_atom": 38, "magnetic_order": "ferromagnetic", "kind_of_order_is_decided_in_this_method": false}, "notes_on_the_results": {"notes": ["Within 1.5 eV of the Fermi level the density of states, per eV and atom and averaged over about 0.1 eV, is highest (2.02) at +0.85 eV. Within 1.5 eV of the Fermi level it is lowest (0.24) at −1.25 eV.", "The remaining notes are on the crystal's structure and ground state.", "The magnetic order is undecided, since no order with opposed spins was tried."]}, "run_times": {"this_property": ["Our DFT code, r²SCAN+rVV10 single point with density of states, 2 runs (4 atoms, 9×9×9 k-mesh, 17×17×17 k-mesh for the density of states, spin-polarised): 85 to 86 s each on 16 vCPUs (AMD EPYC).", "Of these, the runs added for the analysis of the shells (methods run: r²SCAN+rVV10) used 23 vCPU-minutes.", "Of these, the runs added for the analysis of the Fermi level (methods run: r²SCAN+rVV10) used 23 vCPU-minutes.", "A calculation may also rest on runs that weren't added for it."]}}